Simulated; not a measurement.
{"formula": "C20H15N3O2", "space_group": "P-1", "property": "Bader charges", "method": {"name": "r²SCAN+rVV10, with Bader's analysis of the density", "program": "our DFT code", "known_error": "In our tests on over 100 crystals, our DFT code's and VASP's mean charges of an element differed by 0.01 e in the median, and by about 0.3 e at most, in perchlorates, where our DFT code's match a calculation with all the electrons."}, "notes": ["Sites are numbered by element in the order of the structure's list, and are given only where an element's atoms differ by 0.05 e or more.", "A Bader charge is not an oxidation state: in a salt it's usually smaller, and in an alloy it also counts how the atoms share the space.", "Our own script averages the atoms' charges, and gives any maximum of the density on a bond between two like atoms of a non-metal or metalloid to those atoms.", "The remaining notes are on the crystal's structure and ground state.", "In a crystal of molecules, the gap in r²SCAN+rVV10 was typically 35 to 45% narrower than by G₀W₀ in our tests."], "structure": {"cell": {"a": 8.091, "b": 9.932, "c": 9.884, "alpha": 84.53, "beta": 85.12, "gamma": 78.4}, "sites": [["C", "2i", 0.0098, 0.1675, 0.1051], ["C", "2i", 0.0128, 0.9614, 0.8272], ["C", "2i", 0.0587, 0.3509, 0.6209], ["C", "2i", 0.0618, 0.2749, 0.5055], ["C", "2i", 0.0945, 0.7207, 0.5498], ["C", "2i", 0.1331, 0.9343, 0.1865], ["C", "2i", 0.1357, 0.7259, 0.9134], ["C", "2i", 0.1758, 0.9808, 0.7772], ["C", "2i", 0.213, 0.3483, 0.6826], ["C", "2i", 0.217, 0.2, 0.4518], ["C", "2i", 0.2283, 0.5727, 0.378], ["C", "2i", 0.2391, 0.6442, 0.4923], ["C", "2i", 0.2471, 0.5018, 0.0099], ["C", "2i", 0.2878, 0.961, 0.1374], ["C", "2i", 0.2958, 0.093, 0.0739], ["C", "2i", 0.2931, 0.7467, 0.8614], ["C", "2i", 0.3116, 0.8746, 0.7935], ["C", "2i", 0.3123, 0.4188, 0.8887], ["C", "2i", 0.3628, 0.2745, 0.6275], ["C", "2i", 0.3633, 0.2013, 0.5122], ["H", "2i", 0.0983, 0.7775, 0.6373], ["H", "2i", 0.0765, 0.4703, 0.8205], ["H", "2i", 0.1204, 0.8337, 0.2348], ["H", "2i", 0.1914, 0.0796, 0.7271], ["H", "2i", 0.203, 0.4308, 0.0894], ["H", "2i", 0.2178, 0.1422, 0.3638], ["H", "2i", 0.3417, 0.5123, 0.3304], ["H", "2i", 0.3604, 0.6377, 0.5339], ["H", "2i", 0.3498, 0.5425, 0.0459], ["H", "2i", 0.4011, 0.882, 0.1453], ["H", "2i", 0.4047, 0.6673, 0.8757], ["H", "2i", 0.4168, 0.1175, 0.0347], ["H", "2i", 0.4372, 0.8888, 0.7556], ["H", "2i", 0.4791, 0.2725, 0.6744], ["H", "2i", 0.4833, 0.144, 0.4723], ["O", "2i", 0.1047, 0.6084, 0.9837], ["O", "2i", 0.4578, 0.3525, 0.8814], ["N", "2i", 0.0854, 0.5745, 0.3227], ["N", "2i", 0.1634, 0.193, 0.0572], ["N", "2i", 0.1974, 0.4232, 0.7957]], "relaxed_in": "r²SCAN+rVV10", "starting_structure": "a measured one from the Crystallography Open Database"}, "values": {"mean_charges_e": {"C": 0.24, "H": 0.1, "O": -1.2, "N": -1.31}, "charges_of_unlike_sites_e": {"C1": 0.53, "C2": -0.02, "C3": 0.52, "C4": -0.01, "C5": -0.03, "C6": -0.04, "C7": 0.51, "C8": -0.03, "C9": 0.41, "C10": -0.03, "C11": 0.61, "C12": -0.04, "C13": 0.44, "C14": -0.05, "C15": 0.6, "C16": -0.02, "C17": -0.04, "C18": 1.54, "C19": -0.01, "C20": -0.05, "H1": 0.08, "H2": 0.48, "H3": 0.07, "H4": 0.07, "H5": 0.11, "H6": 0.06, "H7": 0.06, "H8": 0.06, "H9": 0.1, "H10": 0.09, "H11": 0.07, "H12": 0.06, "H13": 0.04, "H14": 0.1, "H15": 0.05, "O1": -1.15, "O2": -1.24, "N1": -1.3, "N2": -1.28, "N3": -1.35}, "mean_basin_volumes_Å3": {"C": 10.1, "H": 6.2, "O": 15.2, "N": 14.9}}, "ground_state": {"method": "r²SCAN+rVV10", "program": "our DFT code", "energy_above_hull_meV_per_atom": 210, "magnetic_order": "none"}, "notes_on_the_results": {"notes": ["The basins leave out 4% of the cell, where the density is under 0.001 electrons per bohr³.", "The remaining notes are on the crystal's structure and ground state.", "Its volume ends 6% smaller than in the measured structure from which it began. The calculation leaves out thermal and zero-point expansion."]}, "run_times": {"this_property": ["Our DFT code, r²SCAN+rVV10 single point with Bader charges (80 atoms, 60 k-points): 33 s on 16 vCPUs (AMD EPYC)."]}}